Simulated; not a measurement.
{"material": "amorphous SiO₂/largely crystalline HfO₂ with an oxide layer of 75% P and 25% Ga", "family": "dipole layers between amorphous silica and largely crystalline hafnia", "design": {"dopant": "P", "codopant": "Ga", "share": 25}, "added_cations_1e14_per_cm2": {"Ga": 1.81, "P": 5.44}, "method": "Learned potentials made this structure. NEP89 quenched the two films, and PET-MAD relaxed them, and then, with every mass set to 25 u, melted the middle of the stack at 5000 K, held it at 3200 K for 4.5 ps, cooled it to 1400 K in 9 ps and then to 100 K, and relaxed it. r²SCAN at 500 eV (PAW, Γ point, dipole correction) then relaxed it for up to 12 steps, towards 0.12 eV/Å. Atoms tagged 0 stayed where the potentials put them, and those tagged 2 moved as one body. The undoped stacks' and crystalline oxides' values were calculated beforehand in the DFT code, with the same PAW files. A threshold shift is the vacuum step of a blank, which is the same stack with a layer of HfO₂, less this stack's. In trials with P alone, no chain of bonds joined the silica to the hafnia in 3 of 16 cells. The shift of such a cell is that of two separate faces with the oxide between them, and not of a bonded gate stack.", "check_against_measurements": "This method missed its check: for six elements, differences between mean shifts were 0.32 V off, where 0.25 was allowed and predicting no change gives 0.44. That supports a large change's direction, and not its size. The other quantities are unchecked. No measured shift was compared for Ga. No measured shift was compared for P.", "limits": "There is no silicon channel, gate metal or fixed charge, and the layer was put at the interface by hand. The potentials have no explicit long-range electrostatics. PET-MAD's energies favour large dipoles more than r²SCAN's do, so it probably exaggerates differences between layers. The slab's free faces can set its gap. The melt's height is fixed by an assumed volume for each oxide, which the added thickness mostly repeats.", "note": "This is one small glass. Its step scatters from glass to glass by 0.6 to 1.2 V, depending on the layer, so only the mean of many is a prediction. A state's shares are as the DFT code divides it among the atoms, and another division would give other shares.", "zero_of_the_shifts": "The blank only adds HfO₂ to HfO₂, which should shift nothing, yet its vacuum step lies 0.26 ± 0.05 V from that of the stack with no layer, for an unknown cause. So the zero of these shifts is unsure by about that much, and those from the blank were mostly more negative than the measured ones.", "threshold_shift_of_all_cells_V": {"mean": -0.287, "standard_error": 0.1, "cells": 124, "mean_from_the_stack_with_no_layer": -0.021}, "r2SCAN": {"vacuum_step_hafnia_less_silica_eV": -1.16, "slab_gap_eV": 3.752, "highest_filled_state_shares": {"Si": 0.0, "O": 0.94, "Hf": 0.01, "P": 0.04, "Ga": 0.0}, "lowest_empty_state_shares": {"Si": 0.0, "O": 0.39, "Hf": 0.61, "P": 0.0, "Ga": 0.0}, "threshold_shift_V": 0.539, "largest_force_left_eV_per_angstrom": 0.231, "dopants": {"Ga": {"effective_coordination_number": 3.91, "oxygen_bond_angstrom": 1.837, "share_of_its_oxygens_on_Si": 0.38, "share_of_its_oxygens_on_Hf": 0.25}, "P": {"effective_coordination_number": 3.91, "oxygen_bond_angstrom": 1.533, "share_of_its_oxygens_on_Si": 0.41, "share_of_its_oxygens_on_Hf": 0.27}}, "Si_O_Si_bridges": 42, "oxygens_on_one_Si": 13, "O_O_bonds": 0}, "structure_from_the_learned_potentials": {"cell_angstrom": [10.5, 10.5, 30.0], "elements": "Si O O Si Si O O O O Si O O O Si O Si O Si O O O O Si O Si Si Si Si O O Si O O O Si Si Si Si O O O O Si O O O Si O O O O O O O O Si O O O O O O O O O Si O Si O Si O Si O O O Hf O O Hf O Hf Hf Hf O O Hf Hf O Hf O O O Hf O Hf O O O O O Hf Hf O O Hf O Hf O O O O O O Hf Hf O O Hf O O O O O Hf O Hf O O O Hf O Hf O O O Hf Hf O O Hf O O O O O O O P O O P O O O O P Ga O O O P O O O O O P O P Ga", "tags": "01111010111010101101110001110011001101001000010100111111110111100010000121221121212121122221121111212221221111211112212212112222221221121211212111111111111111111111111111", "positions_angstrom": [[6.169, 8.598, 8.484], [1.814, 2.291, 11.474], [10.055, 3.113, 9.757], [9.291, 10.08, 11.019], [8.25, 5.762, 13.384], [3.147, 6.063, 6.725], [2.77, 4.893, 10.892], [7.966, 6.501, 5.981], [5.285, 7.973, 9.693], [7.486, 8.882, 13.377], [2.671, 3.236, 14.872], [3.481, 0.656, 8.144], [8.238, 4.442, 10.545], [1.668, 5.991, 7.415], [7.716, 7.312, 13.209], [1.436, 3.488, 6.116], [1.016, 1.337, 13.781], [0.531, 1.731, 12.338], [7.749, 8.847, 8.675], [1.796, 3.873, 17.273], [5.157, 1.03, 10.207], [2.295, 7.341, 11.36], [9.06, 3.06, 6.461], [9.16, 4.525, 7.106], [2.323, 1.757, 8.332], [9.768, 4.203, 11.12], [6.89, 4.376, 11.343], [1.747, 6.09, 10.429], [2.502, 4.258, 5.102], [5.231, 5.897, 5.325], [8.61, 7.721, 9.477], [2.362, 5.8, 15.318], [0.892, 1.212, 8.854], [1.892, 6.64, 8.894], [5.875, 6.834, 10.693], [1.854, 4.33, 15.692], [6.396, 6.218, 6.468], [3.506, 7.828, 12.304], [6.425, 4.864, 7.406], [9.197, 1.808, 7.495], [9.493, 5.335, 12.519], [5.918, 7.503, 7.324], [6.14, 3.351, 6.829], [2.119, 2.193, 6.78], [5.834, 2.175, 7.898], [3.02, 2.894, 9.257], [3.899, 4.96, 5.752], [4.947, 7.147, 11.999], [10.445, 3.09, 5.521], [4.702, 3.563, 6.08], [1.853, 8.401, 16.096], [3.85, 0.244, 14.415], [0.326, 5.382, 10.55], [9.985, 2.957, 12.232], [5.74, 5.208, 10.537], [2.813, 3.305, 10.796], [4.22, 2.937, 11.611], [8.921, 0.622, 9.805], [7.493, 2.953, 5.946], [4.195, 7.456, 16.284], [7.497, 7.06, 10.511], [9.647, 8.597, 10.377], [0.036, 0.308, 11.707], [9.209, 6.753, 8.312], [0.376, 6.528, 6.494], [5.028, 0.92, 8.563], [8.06, 9.776, 12.131], [9.854, 1.72, 8.977], [5.696, 10.062, 8.063], [9.309, 6.097, 6.864], [1.32, 4.409, 7.475], [2.788, 7.354, 15.376], [7.431, 10.148, 23.08], [9.099, 2.125, 17.255], [2.178, 2.413, 24.845], [5.682, 3.784, 23.37], [7.355, 8.638, 19.122], [10.262, 9.32, 14.24], [3.933, 6.368, 24.473], [3.62, 0.777, 19.069], [2.181, 3.783, 23.372], [6.812, 10.442, 19.006], [9.18, 9.034, 23.373], [8.278, 0.794, 19.928], [5.684, 5.222, 24.896], [7.375, 2.294, 20.83], [0.391, 7.427, 20.678], [7.43, 7.622, 22.888], [0.433, 6.369, 24.473], [0.428, 7.621, 22.888], [9.181, 7.664, 24.846], [5.687, 8.775, 21.264], [2.103, 10.186, 19.576], [5.683, 10.472, 24.896], [2.045, 4.841, 19.284], [7.213, 2.598, 15.542], [0.314, 5.992, 19.167], [9.244, 6.184, 21.053], [2.178, 7.662, 24.848], [0.175, 4.364, 15.424], [2.18, 9.033, 23.374], [7.433, 6.369, 24.472], [3.926, 7.621, 22.889], [9.216, 3.354, 21.194], [0.431, 1.12, 24.47], [0.431, 10.147, 23.082], [0.563, 2.243, 20.837], [7.483, 6.006, 19.351], [2.081, 3.566, 21.129], [0.369, 3.479, 19.238], [0.427, 2.371, 22.886], [5.477, 6.223, 20.85], [3.933, 3.779, 19.317], [9.115, 4.855, 19.489], [7.523, 7.523, 20.743], [9.181, 10.472, 24.896], [3.925, 2.371, 22.887], [5.804, 4.792, 19.512], [0.433, 4.898, 23.083], [2.182, 10.471, 24.897], [2.19, 1.022, 21.138], [5.678, 2.414, 24.842], [2.245, 8.852, 21.156], [4.04, 7.588, 20.85], [2.184, 5.221, 24.898], [3.932, 1.12, 24.471], [9.178, 2.414, 24.842], [3.932, 4.897, 23.083], [5.679, 7.664, 24.844], [9.182, 3.785, 23.37], [10.263, 6.703, 16.3], [7.432, 1.12, 24.469], [3.93, 10.147, 23.083], [0.577, 0.956, 19.182], [3.187, 7.724, 13.86], [5.681, 9.035, 23.372], [3.95, 2.135, 20.59], [7.427, 2.373, 22.886], [5.75, 1.108, 20.377], [0.527, 2.179, 17.563], [9.182, 5.222, 24.896], [9.256, 8.67, 21.229], [7.432, 4.9, 23.08], [2.774, 6.239, 17.946], [5.385, 0.98, 12.626], [0.841, 8.588, 18.933], [7.867, 9.198, 14.925], [9.616, 5.358, 16.066], [6.952, 4.883, 12.872], [5.65, 3.503, 21.248], [9.316, 9.752, 15.268], [4.129, 8.134, 18.78], [8.953, 0.802, 15.259], [3.791, 9.514, 12.177], [7.378, 3.516, 19.26], [7.989, 1.617, 16.29], [2.357, 1.42, 14.931], [7.152, 0.61, 17.146], [6.615, 2.713, 11.373], [9.078, 4.787, 17.348], [4.101, 6.96, 17.752], [9.611, 9.426, 16.742], [1.692, 1.021, 16.559], [5.234, 5.98, 17.946], [2.376, 6.317, 20.67], [5.84, 9.297, 13.553], [5.329, 1.933, 11.419], [8.491, 5.519, 15.003], [4.648, 10.213, 13.266], [0.422, 8.197, 17.174]]}, "structure_after_r2SCAN": {"cell_angstrom": [10.5, 10.5, 30.0], "elements": "Si O O Si Si O O O O Si O O O Si O Si O Si O O O O Si O Si Si Si Si O O Si O O O Si Si Si Si O O O O Si O O O Si O O O O O O O O Si O O O O O O O O O Si O Si O Si O Si O O O Hf O O Hf O Hf Hf Hf O O Hf Hf O Hf O O O Hf O Hf O O O O O Hf Hf O O Hf O Hf O O O O O O Hf Hf O O Hf O O O O O Hf O Hf O O O Hf O Hf O O O Hf Hf O O Hf O O O O O O O P O O P O O O O P Ga O O O P O O O O O P O P Ga", "tags": "01111010111010101101110001110011001101001000010100111111110111100010000121221121212121122221121111212221221111211112212212112222221221121211212111111111111111111111111111", "positions_angstrom": [[6.169, 8.598, 8.484], [1.853, 2.386, 11.49], [10.065, 3.118, 9.73], [9.406, 10.083, 11.04], [8.427, 5.722, 13.414], [3.147, 6.063, 6.725], [2.965, 4.919, 10.846], [7.966, 6.501, 5.981], [5.33, 7.945, 9.707], [7.674, 8.826, 13.431], [3.014, 3.29, 14.645], [3.481, 0.656, 8.144], [8.348, 4.534, 10.53], [1.668, 5.991, 7.415], [7.844, 7.251, 13.245], [1.436, 3.488, 6.116], [1.105, 1.48, 13.823], [0.596, 1.77, 12.357], [7.749, 8.847, 8.675], [2.216, 3.955, 17.08], [5.223, 1.025, 10.19], [2.453, 7.354, 11.338], [9.06, 3.06, 6.461], [9.16, 4.525, 7.106], [2.323, 1.757, 8.332], [9.861, 4.209, 11.112], [7.024, 4.4, 11.357], [1.884, 6.085, 10.43], [2.502, 4.258, 5.102], [5.231, 5.897, 5.325], [8.656, 7.757, 9.468], [2.892, 5.864, 15.226], [0.892, 1.212, 8.854], [1.892, 6.64, 8.894], [5.98, 6.844, 10.713], [2.286, 4.412, 15.511], [6.396, 6.218, 6.468], [3.668, 7.88, 12.26], [6.425, 4.864, 7.406], [9.197, 1.808, 7.495], [9.647, 5.347, 12.496], [5.918, 7.503, 7.324], [6.14, 3.351, 6.829], [2.119, 2.193, 6.78], [5.834, 2.175, 7.898], [3.054, 2.881, 9.252], [3.899, 4.96, 5.752], [5.092, 7.144, 12.039], [10.445, 3.09, 5.521], [4.702, 3.563, 6.08], [2.248, 8.427, 16.128], [4.03, 0.276, 14.301], [0.505, 5.305, 10.569], [9.984, 2.932, 12.204], [5.854, 5.22, 10.577], [2.905, 3.323, 10.793], [4.297, 2.875, 11.614], [8.962, 0.624, 9.846], [7.493, 2.953, 5.946], [4.675, 7.585, 16.127], [7.583, 7.114, 10.546], [9.736, 8.626, 10.324], [0.16, 0.329, 11.709], [9.209, 6.753, 8.312], [0.376, 6.528, 6.494], [5.028, 0.92, 8.563], [8.226, 9.725, 12.18], [9.854, 1.72, 8.977], [5.696, 10.062, 8.063], [9.309, 6.097, 6.864], [1.32, 4.409, 7.475], [3.191, 7.439, 15.344], [8.067, 10.234, 22.934], [9.484, 1.936, 17.316], [2.813, 2.499, 24.699], [6.317, 3.87, 23.224], [7.876, 8.667, 18.997], [10.419, 9.504, 14.215], [4.569, 6.454, 24.327], [4.474, 0.603, 19.056], [2.817, 3.869, 23.226], [6.946, 10.324, 19.201], [9.816, 9.12, 23.226], [8.582, 0.708, 19.86], [6.32, 5.308, 24.75], [7.972, 2.333, 20.685], [0.998, 7.512, 20.534], [8.065, 7.708, 22.742], [1.069, 6.455, 24.327], [1.064, 7.707, 22.742], [9.817, 7.75, 24.7], [6.283, 8.924, 21.048], [2.737, 10.257, 19.409], [6.319, 10.559, 24.749], [2.662, 4.893, 19.119], [7.448, 2.761, 15.967], [0.93, 6.065, 19.022], [9.875, 6.239, 20.921], [2.814, 7.749, 24.702], [0.641, 4.586, 15.153], [2.816, 9.119, 23.228], [8.069, 6.455, 24.326], [4.562, 7.707, 22.743], [9.84, 3.393, 21.053], [1.067, 1.206, 24.324], [1.067, 10.233, 22.936], [1.204, 2.32, 20.713], [8.128, 6.045, 19.184], [2.716, 3.648, 20.998], [0.981, 3.545, 19.132], [1.063, 2.457, 22.74], [6.094, 6.322, 20.623], [4.542, 3.813, 19.137], [9.742, 4.898, 19.385], [8.148, 7.569, 20.569], [9.817, 10.558, 24.75], [4.56, 2.457, 22.741], [6.428, 4.844, 19.298], [1.069, 4.984, 22.937], [2.818, 10.558, 24.75], [2.838, 1.1, 20.956], [6.314, 2.5, 24.695], [2.86, 8.935, 20.993], [4.632, 7.631, 20.697], [2.82, 5.307, 24.751], [4.567, 1.206, 24.325], [9.814, 2.5, 24.696], [4.567, 4.984, 22.936], [6.315, 7.75, 24.698], [9.817, 3.871, 23.224], [10.52, 6.818, 16.233], [8.068, 1.207, 24.323], [4.566, 10.233, 22.936], [1.19, 1.048, 19.067], [3.364, 7.908, 13.815], [6.316, 9.121, 23.226], [4.574, 2.223, 20.516], [8.062, 2.459, 22.739], [6.27, 1.184, 20.694], [0.899, 2.268, 17.464], [9.818, 5.309, 24.75], [9.882, 8.737, 21.079], [8.068, 4.986, 22.934], [3.446, 6.251, 17.819], [5.64, 0.972, 12.571], [1.371, 8.697, 18.824], [8.099, 9.073, 14.98], [10.054, 5.409, 15.948], [7.136, 4.811, 12.915], [6.273, 3.657, 21.085], [9.472, 9.817, 15.286], [4.748, 8.194, 18.628], [8.89, 0.8, 15.289], [4.053, 9.544, 12.064], [7.989, 3.561, 19.117], [8.18, 1.62, 16.514], [2.601, 1.501, 14.798], [7.33, 0.632, 17.355], [6.714, 2.75, 11.268], [9.769, 4.645, 17.226], [4.729, 7.035, 17.58], [9.911, 9.517, 16.727], [2.087, 1.117, 16.485], [5.908, 6.105, 17.725], [3.009, 6.379, 20.508], [6.034, 9.302, 13.583], [5.455, 1.937, 11.384], [8.808, 5.485, 15.01], [4.871, 10.214, 13.206], [0.75, 8.307, 17.11]]}, "run_times": ["melt and quench of 2 cells with the learned potential PET-MAD, 64 runs (170 atoms): 2,056 to 5,456 s each on 4 vCPUs (AMD EPYC, Intel Xeon).", "r²SCAN relaxation, 127 runs (170 atoms): 117 to 1,226 s each on 16 vCPUs (AMD EPYC, Intel Xeon).", "HSE06 single point, 4 runs (170 atoms): 515 to 1,251 s each on 16 vCPUs (AMD EPYC, Intel Xeon)."]}